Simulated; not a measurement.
{"formula": "Nb4CN", "space_group": "C2/m", "property": "orbital make-up of the electronic states", "method": {"name": "r²SCAN, with Löwdin's projections of the states", "program": "our DFT code", "known_error": "In our tests on 61 crystals, our DFT code and VASP agreed within 0.05 eV on a centre and 1 point on a share nine times in ten, but another choice of orbitals often changes a share by 10 to 60% of itself, and typically moves a centre by 0.1 eV, or by 0.3 for an early metal's d and 0.7 for a metal's p."}, "notes": ["Our DFT code projects the states on free atoms' orbitals, made orthogonal by Löwdin's method, and our own script averages over energy, so counts and shares are approximate.", "A shell's centre is the mean energy of the middle 80% of its filled states, over all its element's atoms, and its marks are the means around their 10% and 90% points. Its count includes its share of the bonds, so a formally empty shell has one too.", "What a shell has below the lowest energy that is counted, as in the 2s bands of N, O and F, is left out, so its count can be short.", "Energies are from the Fermi level, and states are counted down to −12 eV. A shell may have gaps between its marks, so its centre is a mean and needn't be a level. Weight in a distant band can pull a mark far out, and the centre too.", "Densities of states are of both spins, and are converged to about 5%, except beside narrow peaks and in dips. Those at the Fermi level are averaged over about 0.1 eV, so beside a steep edge they take in its tail.", "The rest of the states lies in shells that aren't named, such as most elements' outer s, or in no orbital, as between the atoms. Most metals' empty p shells aren't projected on, so their neighbours' counts and shares take in part of that weight."], "structure": {"cell": {"a": 11.223, "b": 3.129, "c": 5.42, "beta": 118.88}, "sites": [["Nb", "4i", 0.1252, 0, 0.7927], ["Nb", "4i", 0.3755, 0, 0.7081], ["C", "2a", 0, 0, 0], ["N", "2d", 0, 0.5, 0.5]], "relaxed_in": "r²SCAN", "starting_structure": "a calculated one from the Alexandria database"}, "values": {"filled_shells": {"Nb 4d": {"electrons_per_atom": 3.9, "centre_eV": -2.81, "lower_mark_eV": -6.3, "upper_mark_eV": -0.7}, "C 2p": {"electrons_per_atom": 3.2, "centre_eV": -4.74, "lower_mark_eV": -5.9, "upper_mark_eV": -2.7}, "N 2p": {"electrons_per_atom": 4.0, "centre_eV": -6.26, "lower_mark_eV": -7.0, "upper_mark_eV": -4.0}}, "states_at_the_fermi_level_per_eV_per_atom": 0.44, "mean_states_per_eV_per_atom_in_ranges_from_the_fermi_level": {"−1.5 to 0 eV": 0.56, "−0.3 to 0 eV": 0.43, "0 to 0.3 eV": 0.42, "0 to 1.5 eV": 0.53}, "shares_at_the_fermi_level_percent": {"Nb 4d": 93, "N 2p": 2, "C 2p": 2, "the rest": 2}, "states_at_the_fermi_level_per_eV_per_atom_of_its_element": {"Nb 4d": 0.61, "C 2p": 0.057, "N 2p": 0.06}}, "ground_state": {"method": "r²SCAN", "program": "our DFT code", "energy_above_hull_meV_per_atom": 53, "magnetic_order": "none"}, "notes_on_the_results": {"notes": ["Within 1.5 eV of the Fermi level the density of states, per eV and atom and averaged over about 0.1 eV, is highest (0.83) at −1.05 eV. It stays above half of that from −2.88 to −0.63 eV, which reaches beyond those 1.5 eV. Within 1.5 eV of the Fermi level it is lowest (0.26) at −0.45 eV."]}, "run_times": {"this_property": ["Our DFT code, r²SCAN single point with density of states (6 atoms, 1,152 k-points, 6,776-point k-mesh for the density of states): 23 s on 16 vCPUs (AMD EPYC)."]}}